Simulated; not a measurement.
{"formula": "Ba2BiSbO6", "space_group": "R-3", "property": "Seebeck coefficient against doping and temperature", "of": {"carriers": "holes"}, "method": {"name": "Boltzmann equation at a constant relaxation time, on r²SCAN's bands with spin–orbit coupling", "program": "The DFT code and BoltzTraP2 26.3.1", "known_error": "In our only tests with gaps over 1 eV in r²SCAN, on three oxides and TiCoSb, whose gaps reach 2.2 eV, it fell short of all 14 measured coefficients, typically by a third."}, "notes": ["BoltzTraP2 interpolated the bands from 478 k-points that symmetry leaves distinct, and misses further points near the edges by about 1 meV.", "Each mass is that of one parabolic band with as many holes and the same conductivity or Seebeck coefficient.", "The values without an axis are for grains of all orientations side by side.", "While one sign of carrier conducts, the coefficient depends on how the relaxation time changes with energy, and not on its length. The second set of values has scattering in proportion to the density of states, which in doped crystals missed measurements by more, nearly always falling short, and sometimes had the wrong sign.", "The highest power factor is sought among the dopings of 10¹⁷ to 10²¹ per cm³ that give the coefficient the carriers' own sign, and leave the Fermi level within 0.5 eV of the gap.", "Doping only moves the Fermi level in the static crystal's bands, which is crude at 10²¹ per cm³. Phonon drag and polarons are left out, and whether the crystal can be so doped or so heated isn't calculated.", "The remaining notes are on the crystal's structure and ground state.", "With spin–orbit coupling a gap in r²SCAN is usually too narrow, so it needn't be nearer the real one than the gap without."], "structure": {"cell": {"a": 6.08, "c": 14.73}, "sites": [["Ba", "6c", 0, 0, 0.251], ["Bi", "3a", 0, 0, 0], ["Sb", "3b", 0, 0, 0.5], ["O", "18f", 0.027, 0.4679, 0.2448]], "relaxed_in": "r²SCAN", "starting_structure": "a measured one from the Crystallography Open Database"}, "values": {"net_doping_per_cm3": [1e+18, 1e+19, 1e+20, 1e+21], "seebeck_coefficient_microvolt_per_K": {"300 K": [635, 437, 244, 74], "600 K": [708, 509, 312, 118], "900 K": [740, 542, 343, 145]}, "seebeck_coefficient_with_scattering_by_density_of_states_microvolt_per_K": {"300 K": [583, 386, 202, 75], "600 K": [687, 489, 295, 120], "900 K": [733, 535, 338, 147]}, "seebeck_coefficient_by_axis_microvolt_per_K": {"a": {"300 K": [636, 438, 245, 74], "600 K": [708, 510, 312, 118], "900 K": [740, 542, 343, 145]}, "c": {"300 K": [634, 436, 244, 74], "600 K": [707, 509, 311, 118], "900 K": [740, 542, 343, 145]}}, "conductivity_over_relaxation_time_1e18_per_ohm_m_s": {"300 K": [0.035, 0.35, 3.5, 33], "600 K": [0.034, 0.34, 3.3, 32], "900 K": [0.032, 0.32, 3.2, 30]}, "conductivity_over_relaxation_time_by_axis_1e18_per_ohm_m_s": {"a": {"300 K": [0.036, 0.36, 3.5, 34], "600 K": [0.034, 0.34, 3.4, 32], "900 K": [0.032, 0.32, 3.2, 31]}, "c": {"300 K": [0.035, 0.35, 3.5, 32], "600 K": [0.033, 0.33, 3.3, 31], "900 K": [0.031, 0.31, 3.1, 30]}}, "fermi_level_below_the_valence_band_top_eV": {"300 K": [-0.13, -0.07, 0.0, 0.11], "600 K": [-0.3, -0.19, -0.06, 0.1], "900 K": [-0.5, -0.32, -0.14, 0.09]}, "conductivity_mass_in_electron_masses": {"300 K": [0.79, 0.79, 0.8, 0.85], "600 K": [0.84, 0.84, 0.84, 0.89], "900 K": [0.88, 0.88, 0.89, 0.93]}, "seebeck_mass_in_electron_masses": {"300 K": [3.0, 3.0, 3.0, 2.6], "600 K": [2.6, 2.6, 2.6, 2.2], "900 K": [2.3, 2.3, 2.2, 1.9]}, "highest_power_factor_over_relaxation_time_1e10_W_per_m_K2_s": {"300 K": 27, "600 K": 51, "900 K": 67}, "doping_at_that_power_factor_per_cm3": {"300 K": 3e+20, "600 K": 5e+20, "900 K": 7e+20}, "seebeck_coefficient_at_that_power_factor_microvolt_per_K": {"300 K": 150, "600 K": 172, "900 K": 178}, "gap_of_these_bands_eV": 2.07}, "ground_state": {"method": "r²SCAN", "program": "dft", "energy_above_hull_meV_per_atom": 0, "magnetic_order": "none"}, "notes_on_the_results": {"notes": ["The bands have a gap of 2.07 eV, against a gap of 2.34 eV without spin–orbit coupling.", "Within 0.3 eV of their top, the valence bands have maxima at the zone-boundary point k = (0, 0.5, 1) (3 valleys). Here k is in the reciprocal axes of the conventional cell. Valleys with a barrier of under 15 meV between them count as one.", "The remaining notes are on the crystal's structure and ground state.", "Without spin–orbit coupling, a wide gap in r²SCAN of an oxide of Bi is typically within about 10% of the measured edge of absorption."]}, "run_times": {"this_property": ["r²SCAN+SOC single point with band energies, 3 runs (10 atoms, 4×4×4 k-mesh): from 10 s (bands at 40 k-points) to 31 s (bands at 214 k-points) on 16 vCPUs (AMD EPYC), summing to 70 s.", "BoltzTraP2, band interpolation and Boltzmann transport (10 atoms, 2 bands, 478 irreducible k-points): 4 s on 4 vCPUs (AMD EPYC).", "BoltzTraP2, band interpolation and search for valleys (10 atoms, 2 bands, 478 irreducible k-points): 5 s on 4 vCPUs (Intel Xeon).", "Together these used 19 vCPU-minutes."]}}